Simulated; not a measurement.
{"formula": "Cu5Au2Al2", "space_group": "C2/m", "property": "Mössbauer parameters", "of": {"nucleus": "197Au"}, "method": {"name": "r²SCAN", "program": "dft", "known_error": "Those of linear gold(I) were 11 to 38% too small, and those of square-planar gold(III) up to 1.9 mm/s off, most of all where the measured one is near zero."}, "notes": ["Spin–orbit coupling is left out, which can move the gradients at and beside Au. In our tests it moved some heavy elements' by next to nothing, and Bi's in Bi₂Se₃ by over half."], "structure": {"cell": {"a": 8.643, "b": 4.128, "c": 7.211, "beta": 105.19}, "sites": [["Cu", "2a", 0, 0, 0], ["Cu", "4i", 0.2348, 0, 0.3973], ["Cu", "4i", 0.3058, 0, 0.071], ["Au", "4i", 0.0942, 0, 0.69], ["Al", "4i", 0.4083, 0, 0.7638]], "relaxed_in": "r²SCAN", "starting_structure": "a calculated one from the Alexandria database"}, "values": {"sites": {"Au": {"isomer_shift_mm_per_s": null, "quadrupole_splitting_mm_per_s": -1.2, "Vzz_1e21_V_per_m2": -11.1, "asymmetry": 0.32, "Vzz_axis": "towards a neighbouring Cu"}}}, "ground_state": {"method": "r²SCAN", "program": "dft", "energy_above_hull_meV_per_atom": 76, "magnetic_order": "none"}, "notes_on_the_results": {"notes": ["The parameters are for atoms at rest. Velocities are for the γ ray of 77.3 keV. The splitting has the sign of eQVzz, for the ground level's tabulated quadrupole moment Q of +547 mb (Stone, IAEA, INDC(NDS)-0833, 2021).", "At Au the isomer shift comes out as +2.11 mm/s.", "By Löwdin's projections in the DFT code, Au's d orbitals hold 9.66 electrons, and dxy + dx²−y² − (dxz + dyz)/2 − dz² is 0.00, with z along the axis of Vzz. These counts move charge from anions to cations, so they compare only between sites with like neighbours, and to about 0.03 electron. A positive imbalance makes Vzz more positive, but uneven p orbitals, which aren't counted, often outweigh it.", "The isomer shift is against a source in Pt, from the density at the nucleus by a straight line that is fitted to the measured shifts of 12 sites. It misses those by nearly a fifth of their range, so the shift isn't given as a value."]}, "run_times": {"this_property": ["r²SCAN single point with electric field gradients (9 atoms, 3,200 k-points): 32 s on 16 vCPUs (Intel Xeon).", "r²SCAN single point with electric field gradients on a coarser k-mesh as a check (9 atoms, 1,512 k-points): 4.1 min on 4 vCPUs (Intel Xeon).", "r²SCAN single point (9 atoms, 720 k-points): 26 s on 16 vCPUs (Intel Xeon).", "Together these used 32 vCPU-minutes."]}}